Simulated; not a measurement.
{"material": "amorphous SnO₂", "defect": "Mn in place of Sn", "method": "These results are calculated by density functional theory, in the hybrid HSE06 unless a key names another functional. The film is modelled by 6 periodic cells, with no surface, which were chosen from 8 for a low energy and a wide gap. First the learned potential PET-MAD-S 1.6 quenched them from the melt at about 60 K/ps, with springs to keep hot anions from pairing. r²SCAN then aged each by keeping whichever of over 100 local disturbances lowered it, and r²SCAN+rVV10 relaxed it to zero stress. Plain r²SCAN then relaxed its atoms once more. Each site is a random Sn atom of a cell. The film only relaxes about the defect, and isn't melted or annealed with it, so an impurity that was there during growth may be bonded otherwise. Our plane-wave PAW DFT code relaxed each charge at fixed volume and spin, first in r²SCAN (500 eV) from distorted starts and from the neighbouring charges' structures, and then in HSE06 (450 eV) from the best of those, at the k-point (¼, ¼, ¼), with Γ too for the band edges. Spin–orbit coupling and zero-point motion are left out. Charged cells have Kumagai and Oba's correction, and vertical levels that of Gake et al., both in our own code, with the film's dielectric constants from perturbation theory in r²SCAN, at Γ in one to three of its cells.", "known_error": "In our tests, mostly on vacancies, H and main-group guests in oxides and nitrides, a site's thermodynamic level in HSE06 moved by 0.05 eV in VASP at the same structures (root mean square), by 0.2 in a cell four times as large, and by 0.2 with 60% more starts, which moved a mean of six sites by 0.1. Most hardly moved, and a few by 1 eV or more. Those starts moved HSE06's vertical levels by 0.4 eV, and formation energies in both HSE06 and r²SCAN by 0.2, apart from two sites in Si₃N₄. Where we compared them, HSE06's gaps of such cells lay from about 1.5 eV under measured ones (SiO₂ and AlN) to about 1 over (Nb₂O₅), so whether a level near an edge is in a real film's gap isn't settled.", "check_against_measurements": "In HSE06, eleven vertical levels in amorphous oxides were 0.9 eV from measured absorption, photoemission and detrapping energies (root mean square), which misses our bar of 0.6, though an absorption also has the attraction that these leave out. The error in a change was 1.2 eV, against 2.1 for predicting none. HSE06's thermodynamic levels in two silicate glasses failed against redox potentials in melts: under 80% of pairs were in order, and changes were worse than predicting none. A melt compensates each charge and these cells don't, and the errors follow the defect's charge, by about 1 eV for each unit.", "definitions": "A level is the Fermi level at which two relaxed charges are equal in energy, whatever barrier lies between them. A vertical level keeps the atoms of its first charge, and has no attraction between electron and hole. Each method's edges are its own highest filled and lowest empty levels of the same cell with nothing added. They can be tail states, and they and the film's own traps can lie on the miscoordinated atoms that a fast quench leaves. U is the level at which a charge gains an electron less that at which it loses one. It is given only at sites where every carrier is on or beside the defect, and the spin on the Mn changes in both steps with no bond between anions made or broken, so its mean needn't be the difference of the mean levels. A carrier counts as spread if under about half of it lies in a sphere of 15 atoms' volume. So small a cell can't hold a shallow, hydrogen-like state. A state with no unpaired electron is spin-restricted. Each method has its own state of each charge, which is the lowest that it found, except that one with a spread carrier has to be 0.7 eV lower to count, and one with a carrier trapped elsewhere 0.5 eV. Charges that weren't tried can be lower, as the film itself can trap further carriers. A bond is any contact within 0.45 Å of the covalent radii's sum that no third atom bridges at over 80°. Formation energies have the Fermi level at the method's own valence edge, and exchange atoms with δ-Mn and grey Sn. They leave out what the glass itself gained, where undoing the defect shows a gain. If the Mn held all the change, its formal valence would be the charge plus 4. An atom's spin or share is that in its Voronoi cell.", "charges_tried": ["+1", "0", "−1", "−2"], "site": "1 of 6", "place_angstrom": [2.0, 4.42, 6.6], "bonds_of_the_Sn_that_was_there_in_r2scan": "O at 1.94, O at 2.07, O at 2.07, O at 2.09, O at 2.11, O at 2.11 Å", "the_host_cells_atoms_by_number_of_bonds_in_r2scan": {"O": {"2": 5, "3": 62, "4": 3}, "Sn": {"5": 4, "6": 29, "7": 2}}, "structure_before_relaxing_made_from_the_r2scan_host": {"lattice_angstrom": [[10.602, -0.053, 0.239], [-0.054, 11.12, -0.264], [0.242, -0.263, 10.924]], "positions_angstrom": {"O1": [1.65, 2.74, 5.68], "O2": [2.66, 5.49, 4.96], "O3": [7.41, 0.37, 5.89], "O4": [7.92, 1.94, 10.71], "O5": [7.89, 7.02, 9.37], "O6": [4.14, 10.23, 9.63], "O7": [2.91, 3.25, 3.35], "O8": [1.44, 6.96, 2.18], "O9": [3.65, 5.37, 1.95], "O10": [7.03, 9.07, 6.51], "O11": [3.47, 8.07, 3.47], "O12": [10.65, 2.33, 10.8], "O13": [3.92, 4.09, 7.29], "O14": [6.04, 5.16, 8.95], "O15": [4.78, 7.56, 8.81], "O16": [5.11, 10.48, 3.61], "O17": [9.92, 7.52, 5.98], "O18": [1.2, 3.6, 8.35], "O19": [5.1, 0.08, 7.73], "O20": [2.6, 2.43, 0.7], "O21": [1.76, 8.04, 5.67], "O22": [6.8, 9.24, 9.36], "O23": [4.66, 9.25, 1.39], "O24": [6.0, 4.23, 0.2], "O25": [6.29, 0.24, 0.86], "O26": [1.23, 9.69, 3.37], "O27": [10.28, 8.67, 0.26], "O28": [3.11, 0.75, 3.04], "O29": [4.24, 9.07, 6.22], "O30": [2.21, -0.26, 6.39], "O31": [0.73, 4.78, 10.64], "O32": [10.18, 0.69, 7.74], "O33": [8.98, 3.09, 8.54], "O34": [6.59, 1.6, 3.68], "O35": [6.72, 6.08, 1.84], "O36": [3.02, 1.63, 8.25], "O37": [5.17, 6.5, 6.67], "O38": [0.28, 1.32, 3.95], "O39": [4.67, 1.36, 5.63], "O40": [7.97, 6.03, 4.22], "O41": [9.54, 6.23, 1.57], "O42": [0.48, 0.4, 1.63], "O43": [7.64, 8.59, 0.93], "O44": [5.81, 3.66, 4.88], "O45": [5.17, 2.55, 1.91], "O46": [4.93, 7.05, 0.31], "O47": [6.6, 2.84, 7.31], "O48": [5.47, 1.95, 9.53], "O49": [8.61, 4.67, 10.46], "O50": [2.73, 6.84, 10.25], "O51": [7.82, 0.35, 8.64], "O52": [9.52, 8.58, 3.3], "O53": [3.47, 4.07, 9.98], "O54": [8.45, 3.22, 2.33], "O55": [2.49, 6.27, 7.48], "O56": [9.6, 10.63, 10.35], "O57": [7.67, 5.95, 6.82], "O58": [8.22, 11.07, 2.39], "O59": [10.66, 5.15, 7.08], "O60": [10.64, 6.65, 9.26], "O61": [1.75, 9.07, 8.59], "O62": [0.66, 3.79, 2.19], "O63": [6.53, 8.31, 3.24], "O64": [2.26, 9.52, 0.71], "O65": [1.62, 0.42, 9.66], "O66": [8.85, 3.56, 5.44], "O67": [9.93, 10.46, 5.32], "O68": [9.52, 8.97, 8.14], "O69": [0.2, 5.81, 4.02], "O70": [4.99, 6.31, 4.19], "Sn71": [1.95, 5.13, 3.09], "Sn72": [6.92, 5.88, 10.75], "Sn73": [9.34, 5.52, 5.63], "Sn74": [7.15, 1.9, 1.73], "Sn75": [8.64, 10.34, 6.86], "Sn76": [3.64, 7.3, 5.5], "Sn77": [6.51, 9.97, 2.09], "Sn78": [0.96, 10.14, 10.61], "Sn79": [3.13, 9.88, 2.65], "Sn80": [7.07, 3.28, 9.33], "Sn81": [10.19, 4.69, 9.04], "Sn82": [4.15, 3.81, 0.77], "Sn83": [4.93, 7.07, 2.36], "Sn84": [4.71, 2.22, 7.49], "Sn85": [6.59, 7.56, 7.84], "Sn86": [0.79, 0.98, 5.91], "Sn87": [2.92, 10.64, 7.94], "Sn88": [4.02, 8.39, 10.51], "Sn89": [3.98, 5.65, 8.75], "Sn90": [5.54, 10.44, 5.61], "Sn91": [6.33, 5.49, 5.34], "Sn92": [4.56, 2.13, 3.8], "Sn93": [0.55, 7.86, 4.03], "Sn94": [9.67, 4.19, 1.18], "Sn95": [8.71, 8.8, 10.06], "Sn96": [9.99, 10.62, 3.24], "Sn97": [6.08, -0.03, 9.67], "Sn98": [1.54, 1.96, 2.46], "Sn99": [2.0, 2.49, 9.81], "Sn100": [9.46, 1.25, 9.55], "Sn101": [8.16, 7.27, 2.6], "Sn102": [7.34, 2.36, 5.42], "Sn103": [0.69, 6.99, 0.25], "Sn104": [0.64, 7.77, 7.4], "Mn105": [2.0, 4.42, 6.6]}}, "gap_in_hse06_ev": 2.41, "gap_in_r2scan_ev": 1.31, "levels": [{"charges": "+1/0", "above_valence_edge_in_hse06_ev": 0.91, "below_conduction_edge_in_hse06_ev": 1.5, "above_valence_edge_in_r2scan_ev": 0.13, "notes_on_hse06": ["Here the spin changes on the atoms beside the Mn, and hardly on the Mn itself."]}, {"charges": "0/−1", "above_valence_edge_in_hse06_ev": 2.25, "below_conduction_edge_in_hse06_ev": 0.16, "above_valence_edge_in_r2scan_ev": 2.05}, {"charges": "−1/−2", "above_valence_edge_in_hse06_ev": 3.44, "below_conduction_edge_in_hse06_ev": -1.03, "notes_on_hse06": ["Here it lies above the conduction edge, so charge −2 is at best metastable."]}], "vertical_levels": [{"from_charge": "+1", "to_charge": "0", "above_valence_edge_in_hse06_ev": 2.16, "below_conduction_edge_in_hse06_ev": 0.26}, {"from_charge": "−1", "to_charge": "0", "above_valence_edge_in_hse06_ev": 1.08, "below_conduction_edge_in_hse06_ev": 1.34}, {"from_charge": "−2", "to_charge": "−1", "above_valence_edge_in_hse06_ev": 1.8, "below_conduction_edge_in_hse06_ev": 0.61}], "u_by_charge_in_hse06_ev": {"−1": 1.19}, "states_in_hse06": [{"charge": "+1", "unpaired_electrons": 2, "carriers": "on or beside the defect", "lowest_of_the_charges_tried_at_fermi_levels": "below 0.91 eV", "formation_energy_in_r2scan_ev": -0.44, "correction_included_in_hse06_ev": 0.02, "bonds_of_the_added_Mn": "O at 1.84, O at 1.91, O at 1.91, O at 1.92, O at 1.93, O at 1.93 Å", "atoms_with_most_spin": [{"atom": "Mn105", "spin": 2.93}, {"atom": "O1", "spin": -0.84, "from_the_added_atom_angstrom": 1.9, "bonds": "Mn at 1.91, Sn at 2.13 Å"}], "other_minima": [{"uncorrected_energy_over_this_in_hse06_ev": 0.03, "unpaired_electrons": 4}], "unpaired_electrons_tried_in_either_method": [0, 2, 4], "starts": {"HSE06": 2, "r²SCAN": 18}, "largest_force_ev_per_angstrom": 0.029, "relaxed_positions_of_atoms_that_moved_over_0.15_angstrom": {"O1": [1.66, 2.8, 6.03], "O2": [2.6, 5.44, 5.12], "O7": [2.75, 3.17, 3.6], "O59": [10.76, 5.05, 6.99], "Sn74": [7.03, 2.04, 1.68], "Mn105": [2.01, 4.56, 6.71]}}, {"charge": "0", "unpaired_electrons": 3, "carriers": "on or beside the defect", "lowest_of_the_charges_tried_at_fermi_levels": "above 0.91 eV and below 2.25 eV", "formation_energy_in_r2scan_ev": -0.3, "bonds_of_the_added_Mn": "O at 1.78, O at 1.90, O at 1.91, O at 1.95, O at 1.98, O at 2.00 Å", "atoms_with_most_spin": [{"atom": "Mn105", "spin": 2.87}, {"atom": "O1", "spin": 0.11, "from_the_added_atom_angstrom": 1.8, "bonds": "Mn at 1.78, Sn at 1.99 Å"}], "unpaired_electrons_tried_in_either_method": [1, 3], "starts": {"HSE06": 1, "r²SCAN": 13}, "largest_force_ev_per_angstrom": 0.054, "relaxed_positions_of_atoms_that_moved_over_0.15_angstrom": {"O1": [1.62, 2.91, 5.88], "O2": [2.6, 5.42, 5.09], "O13": [3.76, 4.07, 7.25], "O18": [1.3, 3.73, 8.34]}}, {"charge": "−1", "unpaired_electrons": 4, "carriers": "on or beside the defect", "lowest_of_the_charges_tried_at_fermi_levels": "above 2.25 eV", "formation_energy_in_r2scan_ev": 1.75, "correction_included_in_hse06_ev": 0.18, "bonds_of_the_added_Mn": "O at 1.80, O at 1.97, O at 2.04, O at 2.10, O at 2.13, O at 2.14 Å", "atoms_with_most_spin": [{"atom": "Mn105", "spin": 3.72}], "other_minima": [{"uncorrected_energy_over_this_in_hse06_ev": 1.03, "unpaired_electrons": 2, "carriers": "some away from the defect"}], "unpaired_electrons_tried_in_either_method": [0, 2, 4], "starts": {"HSE06": 3, "r²SCAN": 16}, "largest_force_ev_per_angstrom": 0.008, "relaxed_positions_of_atoms_that_moved_over_0.15_angstrom": {"O1": [1.63, 2.82, 5.82], "O17": [10.06, 7.59, 6.04], "O29": [4.43, 8.89, 6.15], "O37": [5.14, 6.32, 6.69], "O40": [8.01, 6.23, 4.24], "O44": [5.6, 3.63, 4.86], "O45": [5.01, 2.59, 1.9], "O55": [2.38, 6.12, 7.48], "O57": [7.65, 6.15, 6.81], "O58": [8.24, 11.0, 2.58], "O59": [10.54, 5.04, 7.05], "O66": [8.19, 3.95, 5.4], "O70": [5.15, 6.3, 4.19], "Sn73": [9.34, 5.7, 5.67], "Sn74": [6.96, 2.11, 1.63], "Sn76": [3.72, 7.19, 5.41], "Sn89": [4.03, 5.57, 8.55], "Sn91": [6.45, 5.37, 5.33], "Sn102": [7.13, 2.31, 5.39], "Sn104": [0.78, 7.69, 7.42]}}, {"charge": "−2", "unpaired_electrons": 5, "carriers": "on or beside the defect", "correction_included_in_hse06_ev": 0.54, "bonds_of_the_added_Mn": "O at 2.00, O at 2.12, O at 2.15, O at 2.17, O at 2.22, O at 2.49 Å", "atoms_with_most_spin": [{"atom": "Mn105", "spin": 4.61}], "other_minima": [{"uncorrected_energy_over_this_in_hse06_ev": 0.06, "unpaired_electrons": 3, "carriers": "some away from the defect"}], "unpaired_electrons_tried_in_either_method": [1, 3, 5], "starts": {"HSE06": 4, "r²SCAN": 15}, "largest_force_ev_per_angstrom": 0.021, "relaxed_positions_of_atoms_that_moved_over_0.15_angstrom": {"O1": [2.13, 2.36, 5.82], "O7": [2.73, 3.27, 3.37], "O14": [6.05, 5.03, 9.04], "O17": [10.09, 7.56, 6.06], "O18": [1.1, 3.47, 8.32], "O20": [2.48, 2.55, 0.72], "O21": [1.88, 8.13, 5.61], "O23": [4.69, 9.39, 1.33], "O24": [6.01, 4.12, 0.3], "O29": [4.51, 8.82, 6.2], "O30": [2.29, -0.42, 6.57], "O34": [6.47, 1.66, 3.54], "O36": [3.06, 1.59, 8.46], "O37": [5.2, 6.29, 6.74], "O39": [4.82, 1.31, 5.61], "O40": [7.98, 6.26, 4.26], "O44": [5.52, 3.63, 4.86], "O45": [4.9, 2.56, 1.91], "O54": [8.33, 3.3, 2.25], "O55": [2.56, 6.46, 7.38], "O57": [7.68, 6.13, 6.83], "O58": [8.22, 10.99, 2.63], "O59": [10.51, 4.92, 6.96], "O66": [8.11, 3.95, 5.36], "O70": [5.13, 6.32, 4.26], "Sn73": [9.33, 5.71, 5.65], "Sn74": [6.87, 2.21, 1.59], "Sn76": [3.65, 7.15, 5.54], "Sn84": [4.57, 2.21, 7.43], "Sn86": [0.94, 0.86, 5.96], "Sn87": [2.9, 10.68, 8.14], "Sn89": [3.99, 5.61, 8.57], "Sn91": [6.44, 5.35, 5.36], "Sn92": [4.38, 2.18, 3.84], "Sn102": [7.06, 2.28, 5.37], "Sn104": [0.84, 7.76, 7.41], "Mn105": [1.94, 4.25, 6.42]}}]}